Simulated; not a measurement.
{"title": "AsH₂C(CH₃)₃(g) + Cl* → AsHC(CH₃)₃* + HCl(g), at a surface Ga atom at the trench's edge on GaAs(001)-β2(2×4)", "sort": "exchange with a surface group", "process": "epitaxy on GaAs from the vapour, or its doping, pretreatment or contamination", "equation": "AsH₂C(CH₃)₃(g) + Cl* → AsHC(CH₃)₃* + HCl(g)", "surface": "GaAs(001)-β2(2×4): two As dimers on top and one in a trench. It is clean but for the reacting site. The site is a threefold atom at the trench's edge and the dimer atom that it bears (Ga and As), of which the first bears Cl and the second H. The step takes place at the first of those two atoms. In the equation, * marks a group on the surface.", "molecules": ["tert-butylarsine"], "series": [{"series": "exchange with a surface group, as the reaction changes (crystal: GaAs; face: (001)-β2(2×4); cover of the other sites: none; other atom's group: H; at a surface Ga atom at the trench's edge)", "what_changes": "the reaction", "here": "AsH₂C(CH₃)₃(g) + Cl* → AsHC(CH₃)₃* + HCl(g)"}, {"series": "exchange with a surface group, as the crystal changes (reaction: AsH₂C(CH₃)₃(g) + Cl* → AsHC(CH₃)₃* + HCl(g); face: (001)-β2(2×4); cover of the other sites: none; site: a threefold atom at the trench's edge and the dimer atom that it bears; other atom's group: H)", "what_changes": "the crystal", "here": "GaAs, at a surface Ga atom at the trench's edge"}], "method": {"slab": "The slab has 7 atomic layers, and was built at the bulk's r²SCAN+rVV10 lattice constants. Its lowest two layers are held, as is the underside's ending of H on three dangling bonds in four. The top's reconstruction and cover were chosen, and weren't tested against others. For this record DFT relaxed all but the 56 held atoms of the slab's 126 (Ga₄₄As₅₆H₂₅Cl), in a periodic cell of 15.97 by 15.97 Å at 90° (2.55 nm²) that is 25 Å high.", "dft": "Plane-wave PAW DFT in our DFT code, with a cutoff of 510 eV (around which the plane waves fade out), the single k-point (0.25, 0.25), Gaussian smearing of 0.02 eV and a dipole correction. Each gas is one molecule in a box, at the same cutoff. Structures were converged on r²SCAN+rVV10's own forces, to 0.03 eV/Å unless a doubt says otherwise, by our optimiser, in which a learned potential only chooses the next point. Each energy is then a single point with a search for lower electronic states, magnetic ones included. The values in HSE06-D3(BJ), rev-vdW-DF2, RPBE and ωB97M-V are such single points on r²SCAN+rVV10's structures, and not those methods' own minima or saddles. RPBE has no dispersion term, so can put a state that dispersion binds, as it does a large adsorbed molecule, far too high.", "search": "Paths were searched with the potential PET-MAD (PET-MAD-S 1.6, learned from r²SCAN without spin), with D3(BJ) added. From 2 choices of reacting atoms it relaxed 110 poses with the bonds half made, tried to climb from 21 of them to saddles, and drove the bonds from 10 other starts, and found 10 paths, repeats included. A first search, which drew the gas to the group's own site, gave a higher path. This one drew it to the bare atoms beside that site. 2 of the lowest paths were then tried in DFT. The record gives one that runs downhill from the gas if there is one, and otherwise the lowest, preferring those without side reactions. A lower path, or another reaction altogether, may exist. Any barrier between the gas and the path's start wasn't searched for in DFT.", "zero_point_terms": "They are harmonic, from the vibrations of 13 atoms at and around the reacting bonds, with all the others held. Each is for r²SCAN+rVV10's own states, and needn't suit a method whose value is between others. None is given for a value whose free molecule isn't wholly among those atoms.", "warnings": "The optimiser's points go through the program's interface for dynamics, which can warn of a trajectory's energy whenever the search jumps to an unrelated structure. A real change of electronic state at a given structure shows against its single point, and is then listed as a doubt."}, "known_errors": ["This sort of step hasn't been checked against measurements. Where 17 of our saddles' energies from the gas were set against experiments, mostly for small molecules on silicon and metals, r²SCAN+rVV10 was off by 0.38 eV on average (70% of their mean size), and too low in 16. On the same structures the error was 0.30 eV (55%) in rev-vdW-DF2, 0.28 eV (51%) in RPBE.", "In 94 random steps of this kind, a second search with two to four times the tries found a path more than 0.1 eV lower, or one with no barrier, in 6, where barriers averaged 1.0 eV. Six slower ones hadn't ended, and neither search can find a mechanism that wasn't among its routes.", "On our structures, mostly of non-metals, VASP's single points repeated 133 of r²SCAN+rVV10's barriers to 0.008 eV on average (1% of their mean size), and 159 reaction energies to 0.012 eV (1%). A finer k-mesh moved such values by under 0.01 eV on average (under 1%), and by 0.17 eV at most.", "Energies are electronic ones, extrapolated to no smearing, with no zero-point, thermal or entropy terms and no spin–orbit coupling. They hold for this slab and coverage, and the slab's size wasn't varied for this case."], "doubts": ["Some of these results are doubtful; see the notes after them."], "reacting_bonds": {"site_and_mechanism": "the molecule's H atom bonds to the surface group's Cl atom, and the rest of the molecule stays on the surface", "bonds_to_form": ["H141–Cl126"], "bonds_to_break": ["As127–H141"], "pairs_that_the_search_drew_together": ["As127–Ga17"], "bonds_free_to_break_or_stay": ["Ga14–Cl126"]}, "outcome": "No saddle was found. The atoms were dragged into the product's bonding, and fell out of it when they were let go. So as far as it was followed, the step needs only the rise to the products apart. The rest of the way to the gas wasn't calculated.", "values": [{"quantity": "rise with no saddle", "definition": "The energy of the products apart less that of the adsorbed complex. r²SCAN+rVV10 found no saddle on the way. The other methods didn't test for one.", "eV": {"r²SCAN+rVV10": 2.15, "HSE06-D3(BJ)": 2.22, "rev-vdW-DF2": 1.81, "RPBE": 1.38, "ωB97M-V": 2.21}, "agreement": "The slab's 4 methods with dispersion span 0.41 eV, or 19% of r²SCAN+rVV10's value.", "zero_point_term_to_add_eV": {"r²SCAN+rVV10": -0.09}}, {"quantity": "adsorption energy", "definition": "The energy of the adsorbed complex less that of the reactants apart. It's negative where the gas binds, before it reacts. Only places near the reacting sites were searched.", "eV": {"r²SCAN+rVV10": -1.22, "HSE06-D3(BJ)": -1.48, "rev-vdW-DF2": -0.97, "RPBE": -0.08, "ωB97M-V": -1.29}, "agreement": "The slab's 4 methods with dispersion agree on the sign, and span 0.51 eV, or 42% of r²SCAN+rVV10's value. RPBE, without dispersion, has the same sign as r²SCAN+rVV10."}, {"quantity": "reaction energy", "definition": "The energy of the products apart less that of the reactants apart. It's negative where the step releases energy. The surface after was relaxed from this path's end, and may not be in its lowest form.", "eV": {"r²SCAN+rVV10": 0.93, "HSE06-D3(BJ)": 0.74, "rev-vdW-DF2": 0.84, "RPBE": 1.3, "ωB97M-V": 0.92}, "agreement": "The slab's 4 methods with dispersion agree on the sign, and span 0.19 eV, or 20% of r²SCAN+rVV10's value. RPBE, without dispersion, has the same sign as r²SCAN+rVV10."}, {"quantity": "reaction energy to the lowest product found", "definition": "The same equation's energy, to the lowest product of a separate search over sites and conformers, which a learned potential proposed and DFT relaxed. This case's series take this value. In it Ga14 is bonded to As127, As31, As27 and As4; Ga17 is bonded to As6, As31 and As35; As127 is bonded to H142, C128 and Ga14.", "eV": {"r²SCAN+rVV10": 0.3, "HSE06-D3(BJ)": 0.08, "rev-vdW-DF2": 0.27, "RPBE": 0.78, "ωB97M-V": 0.25}, "agreement": "The slab's 4 methods with dispersion agree on the sign, and span 0.22 eV, or 73% of r²SCAN+rVV10's value. RPBE, without dispersion, has the same sign as r²SCAN+rVV10."}], "states": {"about": "All of these are r²SCAN+rVV10's, unless a key names another method. An atom's number is its place in the cell, and a bonded neighbour is any atom within about 1.3 times the sum of the covalent radii, which at a saddle can be a mere contact. Energies count from the surface before the step, with any arriving gas far away. Stiff vibrations are the harmonic ones above 1300 cm⁻¹, of the atoms around the reacting bonds alone. Bader's charges are left out where their basins were doubtful, and on a slab with covalent bonds between like atoms, where their signs can mislead. Löwdin's are on another scale, and are too positive by the electrons that their orbitals miss, as their mean shows. A slab's gap and edges are those of the whole thin slab at its k-points, surface states and underside included, so they aren't the material's own. Those points omit Γ, so they can overstate even the slab's gap, and serve only to compare states. Where a molecule has no bound empty level, its LUMO is a state of its box. The dipole is the whole cell's, and is positive where its positive end is on top.", "in_order": [{"state": "the surface before the step", "is": "a minimum", "lengths_Å": {"Ga14–Cl126": 2.18}, "stiff_vibrations_per_cm": [2203], "bonded_neighbours_Å": {"Ga14": "Cl126 2.18, As31 2.44, As27 2.48, As4 2.49", "Ga17": "As6 2.40, As31 2.40, As35 2.44", "Cl126": "Ga14 2.18"}, "loewdin_charges_e": {"Ga14": 0.28, "Ga17": 0.24, "Cl126": -0.28, "mean of all atoms": 0.03}, "gap_eV": {"r²SCAN+rVV10": 1.56, "HSE06-D3(BJ)": 2.0}, "band_edges_from_the_vacuum_eV": {"r²SCAN+rVV10": {"highest_filled": -5.32, "lowest_empty": -3.76}, "HSE06-D3(BJ)": {"highest_filled": -5.54, "lowest_empty": -3.54}}, "dipole_e_Å": -0.81}, {"state": "the arriving gas", "is": "a molecule of AsC₄H₁₁", "lengths_Å": {"As127–H141": 1.52}, "stiff_vibrations_per_cm": [2159, 2173], "bonded_neighbours_Å": {"As127": "H142 1.52, H141 1.52, C128 2.01", "H141": "As127 1.52"}, "loewdin_charges_e": {"As127": 0.2, "H141": 0.0, "mean of all atoms": 0.03}, "homo_lumo_gap_eV": {"r²SCAN+rVV10": 5.76, "HSE06-D3(BJ)": 5.99}}, {"state": "the adsorbed complex", "is": "a minimum off the path, the lowest that was found with the gas whole, which may lie at another site", "energy_eV": -1.22, "lengths_Å": {"As127–H141": 1.5, "As127–Ga17": 2.56, "As127–As6": 3.75}, "stiff_vibrations_per_cm": [2194, 2219, 2261], "bonded_neighbours_Å": {"As6": "Ga17 2.46, Ga16 2.49, As4 2.48", "Ga17": "As31 2.43, As6 2.46, As35 2.48, As127 2.56", "As127": "H142 1.50, H141 1.50, C128 1.99, Ga17 2.56", "H141": "As127 1.50"}, "loewdin_charges_e": {"As6": -0.1, "Ga17": 0.06, "As127": 0.48, "H141": 0.04, "mean of all atoms": 0.03}, "gap_eV": {"r²SCAN+rVV10": 1.61, "HSE06-D3(BJ)": 2.05}, "dipole_e_Å": -0.25}, {"state": "the path's start", "is": "a minimum", "energy_eV": -1.0, "lengths_Å": {"H141–Cl126": 3.08, "As127–H141": 1.51, "As127–Ga17": 2.63, "Ga14–Cl126": 2.19}}, {"state": "the path's end", "is": "no minimum, but the point to which the atoms were dragged", "energy_eV": 0.87, "lengths_Å": {"H141–Cl126": 1.28, "As127–H141": 5.4, "As127–Ga17": 2.44, "Ga14–Cl126": 6.33}}, {"state": "the surface after the step", "is": "a minimum", "lengths_Å": {"As127–Ga17": 2.44}, "stiff_vibrations_per_cm": [2099, 2197], "bonded_neighbours_Å": {"Ga14": "As31 2.37, As27 2.42, As4 2.45", "Ga17": "As127 2.44, As6 2.49, As31 2.50, As35 2.54", "As127": "H142 1.53, C128 2.03, Ga17 2.44"}, "loewdin_charges_e": {"Ga14": 0.25, "Ga17": 0.06, "As127": 0.11, "mean of all atoms": 0.03}, "gap_eV": {"r²SCAN+rVV10": 1.33, "HSE06-D3(BJ)": 1.77}, "band_edges_from_the_vacuum_eV": {"r²SCAN+rVV10": {"highest_filled": -5.08, "lowest_empty": -3.75}, "HSE06-D3(BJ)": {"highest_filled": -5.3, "lowest_empty": -3.53}}, "dipole_e_Å": -0.51}, {"state": "the leaving gas", "is": "a molecule of HCl", "lengths_Å": {"H141–Cl126": 1.28}, "stiff_vibrations_per_cm": [2974], "bonded_neighbours_Å": {"Cl126": "H141 1.28", "H141": "Cl126 1.28"}, "loewdin_charges_e": {"Cl126": -0.19, "H141": 0.28, "mean of all atoms": 0.05}, "homo_lumo_gap_eV": {"r²SCAN+rVV10": 7.77, "HSE06-D3(BJ)": 8.29}}]}, "structures": {"about": "Positions in Å of the reacting groups and the atoms that hold them, with the vacuum along +z. The slab is periodic in its plane, so two bonded atoms may be printed a cell apart. The minima and saddles are r²SCAN+rVV10's.", "the path's start": "As4 8.00 6.83 15.21; As6 7.96 9.28 15.59; Ga14 10.07 6.12 14.01; Ga17 9.76 9.85 14.01; As27 10.09 3.98 12.77; As31 10.16 8.01 12.48; As35 10.08 11.97 12.77; Cl126 11.78 6.18 15.38; As127 11.35 10.02 16.09; C128 13.08 10.54 16.99; C129 12.84 10.38 18.49; H130 13.76 10.68 19.01; H131 12.03 11.01 18.84; H132 12.63 9.35 18.76; C133 14.19 9.61 16.51; H134 15.11 9.85 17.06; H135 13.95 8.56 16.70; H136 14.39 9.73 15.45; C137 13.36 11.99 16.63; H138 14.28 12.31 17.13; H139 13.50 12.12 15.55; H140 12.56 12.65 16.96; H141 11.01 8.77 16.87; H142 10.45 10.95 16.88", "the surface after the step": "As4 7.95 6.88 15.24; As6 7.95 9.30 15.62; Ga14 9.70 6.13 13.69; Ga17 9.97 9.84 14.27; As27 10.11 3.93 12.75; As31 10.15 8.12 12.47; As35 10.06 11.92 12.81; As127 12.05 9.70 15.54; C128 11.67 10.87 17.16; C129 10.81 10.16 18.19; H130 10.67 10.82 19.06; H131 9.82 9.92 17.79; H132 11.27 9.24 18.54; C133 13.05 11.17 17.75; H134 12.94 11.82 18.63; H135 13.56 10.26 18.07; H136 13.69 11.69 17.03; C137 11.01 12.16 16.69; H138 10.95 12.87 17.52; H139 11.58 12.64 15.89; H140 10.00 11.98 16.33; H142 11.59 8.37 16.16"}, "notes_on_the_results": {"doubts": ["This path's product lies 0.6 eV above the lowest that was found in r²SCAN+rVV10, so the rise to it is this path's alone, and the step's may be far lower."]}, "run_times": ["relaxations with the learned potential PET-MAD and D3(BJ) (126 atoms): 34 s on 8 vCPUs (AMD EPYC).", "search for the step's paths with the learned potential PET-MAD and D3(BJ), 2 runs (142 atoms): 4,396 to 5,661 s each on 16 vCPUs (AMD EPYC, Intel Xeon).", "r²SCAN+rVV10 relaxation in our DFT code, with the learned potential PET-MAD choosing the steps, 15 runs (126 to 142 atoms): 108 to 612 s each on 16 vCPUs (AMD EPYC, Intel Xeon).", "r²SCAN+rVV10 single point in our DFT code, with a search for lower electronic states, 18 runs (126 to 142 atoms): 168 to 910 s each on 16 vCPUs (AMD EPYC, Intel Xeon, Intel Xeon 6975P-C).", "r²SCAN+rVV10 relaxation of a molecule in our DFT code, with the learned potential PET-MAD choosing the steps, 3 runs (2 to 16 atoms): 13 to 47 s each on 8 vCPUs (AMD EPYC, Intel Xeon).", "r²SCAN+rVV10 single point of a molecule in our DFT code, with a search for lower electronic states, 3 runs (2 to 16 atoms): 12 to 24 s each on 8 vCPUs (AMD EPYC).", "r²SCAN+rVV10 search for saddles and their ends in our DFT code, with the learned potential PET-MAD choosing the steps, 2 runs (142 atoms): 8,364 to 16,036 s each on 16 vCPUs (AMD EPYC, Intel Xeon).", "a run of our DFT code that needed more memory, 2 runs (142 atoms): 204 to 267 s each on 16 vCPUs (AMD EPYC, Intel Xeon 6975P-C).", "r²SCAN+rVV10 single point in our DFT code, with a search for lower electronic states, 2 runs (142 atoms): 187 to 204 s each on 32 vCPUs (AMD EPYC, Intel Xeon).", "rev-vdW-DF2 single point of a molecule in our DFT code, with a search for lower electronic states, 3 runs (2 to 16 atoms): 12 to 18 s each on 8 vCPUs (AMD EPYC, Intel Xeon).", "RPBE single point of a molecule in our DFT code, with a search for lower electronic states, 3 runs (2 to 16 atoms): 7 to 15 s each on 8 vCPUs (AMD EPYC, Intel Xeon).", "HSE06-D3(BJ) single point of a molecule in our DFT code, with a search for lower electronic states, 3 runs (2 to 16 atoms): 13 to 27 s each on 8 vCPUs (AMD EPYC, Intel Xeon).", "ωB97M-V single point of a molecule in our DFT code, with a search for lower electronic states, 3 runs (2 to 16 atoms): 27 to 60 s each on 8 vCPUs (AMD EPYC, Intel Xeon).", "rev-vdW-DF2 single point in our DFT code, with a search for lower electronic states, 3 runs (126 to 140 atoms): 174 to 555 s each on 16 vCPUs (AMD EPYC, Intel Xeon, Intel Xeon 6975P-C).", "RPBE single point in our DFT code, with a search for lower electronic states, 3 runs (126 to 140 atoms): 182 to 312 s each on 16 vCPUs (Intel Xeon).", "HSE06-D3(BJ) single point in our DFT code, with a search for lower electronic states, 3 runs (126 to 140 atoms): 38 to 47 s each on one H100.", "ωB97M-V single point in our DFT code, with a search for lower electronic states, 3 runs (126 to 140 atoms): 103 to 125 s each on one H100.", "rev-vdW-DF2 single points on 4 structures in our DFT code, with a search for lower electronic states (142 atoms): 673 s on 16 vCPUs (AMD EPYC).", "RPBE single points on 4 structures in our DFT code, with a search for lower electronic states (142 atoms): 868 s on 16 vCPUs (AMD EPYC).", "HSE06-D3(BJ) single points on 4 structures in our DFT code, with a search for lower electronic states (142 atoms): 163 s on one H100.", "ωB97M-V single points on 4 structures in our DFT code, with a search for lower electronic states (142 atoms): 503 s on one H100.", "r²SCAN+rVV10 force constants by finite differences in our DFT code, 8 runs (126 to 142 atoms): 1,467 to 3,204 s each on 16 vCPUs (AMD EPYC, Intel Xeon, Intel Xeon 6975P-C).", "r²SCAN+rVV10 force constants by finite differences in our DFT code, 3 runs (2 to 16 atoms): 40 to 79 s each on 8 vCPUs (AMD EPYC, Intel Xeon).", "rev-vdW-DF2 single points on 2 structures in our DFT code, with a search for lower electronic states (142 atoms): 294 s on 16 vCPUs (AMD EPYC).", "RPBE single points on 2 structures in our DFT code, with a search for lower electronic states (142 atoms): 264 s on 16 vCPUs (AMD EPYC).", "HSE06-D3(BJ) single points on 2 structures in our DFT code, with a search for lower electronic states (142 atoms): 76 s on one H100.", "ωB97M-V single points on 2 structures in our DFT code, with a search for lower electronic states (142 atoms): 225 s on one H100.", "search for the lowest product with the learned potential PET-MAD and D3(BJ) (142 atoms): 447 s on 16 vCPUs (AMD EPYC)."]}